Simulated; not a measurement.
{"reaction": "[Fe(OH)(H₂O)₅]²⁺ + e⁻ ⇌ [Fe(OH)(H₂O)₅]⁺", "what": "Reduction of Fe(III) with only water's ligands, at a net charge of +2, to Fe(II), with no proton", "about": "An equilibrium in water at 25 °C and infinite dilution, of the sort that decides what wet etches, cleans and polishes dissolve and keep in solution. A complex here has one central atom, and is given in its lowest form found, with whatever number of bound waters that has. Ions and ligands are crossed to fill series, so many of these species would really precipitate, polymerise or react further, or form too slowly to be seen, and none of that is considered.", "series": ["Reduction of M(III) with only water's ligands, at a net charge of +2, to M(II), with no proton", "Reduction of Fe(III) with only water's ligands, at a net charge of q, to Fe(II), with no proton"], "method": {"solvent": "There are two models of the water, both inside a continuum. The fuller one gives each solute 12 explicit outer waters, beyond any that are bound to its centre. The other has no outer waters. The continuum has no hydrogen bonds, and hydrates small or highly charged ions too weakly, so without outer waters a reaction that neutralises charge is often too favourable by many powers of ten.", "structures": "The learned potential OrbMol-v2, with a cheap continuum and corrections from DFT, searched the number of bound waters, the donors, the protons' places, the shape and the conformation. The lowest forms were then relaxed in B3LYP-D4 by PySCF, in C-PCM water with SMD's radii, with def2-SVP on H to F, def2-TZVP on heavier atoms (less the main groups' f functions), and diffuse functions on N, chalcogens and halogens. They were ranked by their free energy in ωB97M-V, the main method, less 8 kJ/mol for each bound water, which is our estimate of its gain from outer waters. The lowest was given outer waters, as were any close second and any likely form with one or two more bound waters, which may last only among outer ones. The lowest of those was then taken, by that method and the potential's vibrations, or by DFT's own where those were in doubt. It's used in every method. The model with no outer waters uses the form from which that cluster was begun, which needn't be its own lowest. Except under its clusters, a species is described below as it is with no outer waters.", "outer_waters": "The learned potential searched about 250 arrangements of the outer waters on that form, and B3LYP-D4 relaxed the whole of the likeliest cluster in which the solute keeps its protons and ligands. Its vibrations are from one-sided differences of DFT's forces, less the potential's estimate of their anharmonic error. A solute X has the chemical potential of X(H₂O)₁₂, less that of (H₂O)₁₂ at a twelfth of the liquid's concentration. One minimum so stands for the liquid's many arrangements. Bound waters may come off as it relaxes, which leaves more than 12 outer ones, and those further ones are subtracted at water's own chemical potential. The solute's conformation isn't searched again among the waters, so it may keep an inner hydrogen bond that they would really open. A free ligand, or an ion with only water's ligands, usually has the mean of two or three independent searches. Any CCSD(T) value with outer waters is ωB97M-V's, plus what CCSD(T) changes in the reaction without them, in which each proton is for this counted as H₃O⁺ less H₂O. There is none if a species has another form among the waters.", "free_energies": "All methods share the terms for nuclear motion: a rigid rotor with B3LYP-D4's unscaled harmonic vibrations, from differences of its forces, with Grimme's free-rotor entropy for modes under about 100 cm⁻¹. Small imaginary wavenumbers, which waters' nearly free turns often give, count as real. The terms include the spin's multiplicity and the symmetry number, which for a complex and its clusters is that of its donors on the nearest ideal polyhedron, halved if it's chiral and its ligand isn't. A linear complex has the whole molecule's, if that is larger. Other forms, conformers and orbital degeneracy aren't counted. Solutes are at 1 mol/L, and water is the pure liquid.", "energies": "Final energies are single points by PySCF, in the def2-TZVPD basis with density fitting, in SMD's continuum of water at 25 °C, with SMD18's radii for Br and I and at least 2 Å for each metal. Elements past Kr have def2's scalar-relativistic core potentials, and there is no other relativity, no spin–orbit coupling and no counterpoise correction. The second continuum is C-PCM, with 1.2 times the van der Waals radii (1.32 Å for H, and at least 2.4 Å for metals) and no surface tensions. The values in a vacuum are on the same structures. There most ions with two or more negative charges don't bind their last electrons, which only the basis holds in. Open shells are unrestricted. Several fillings of the centre's open shell were tried where its levels lie close.", "water": "With outer waters, a water molecule's chemical potential is the step from (H₂O)₁₂ to (H₂O)₁₃, by the means of about 16 searches of each. Without them, it's that of one molecule in the continuum, at 55.34 mol/L.", "protons": "With outer waters, the proton's chemical potential is calculated, as the step from (H₂O)₁₂ to H⁺(H₂O)₁₂. Without them it isn't calculated: its hydration free energy is −1112.5 kJ/mol, which Tissandier and colleagues derived from measurements (as given by Kelly, Cramer and Truhlar, J. Phys. Chem. B 111, 408).", "electrons": "The electron is at the standard hydrogen electrode, with H₂ gas at 1 bar calculated in the same method.", "properties": "Charges, spins and Wiberg's bond orders are of ωB97M-V's orbitals in SMD, in intrinsic atomic orbitals that are built on the free atoms' Hartree–Fock orbitals. The frontier levels are that calculation's too, where the lowest empty one is often a diffuse state, and the dipole is about the centre of mass.", "tests": "Of 464 species that were searched again with twice the starts, 13 came out over 14 kJ/mol lower with outer waters, which is 2.5 powers of ten in a constant, and 13 as much higher. The largest fall was 25 kJ/mol. Of 925 searches of outer waters on ions that had several, 1 ended over 25 kJ/mol above their middle one, or the lower of two. Such a stray is left out, but wouldn't be noticed in a complex with a ligand, which nearly always has only one. In 189 reactions with no outer waters, ωB97M-V/def2-QZVPPD was 2.9 kJ/mol from the main method on average (4.2% of their free energies' mean size). In 189 reactions with no outer waters, ωB97M-V by Psi4 was 0.9 kJ/mol from the main method on average (1.3% of their free energies' mean size).", "runs": "The runs below include those on rival forms, whose warnings needn't apply to the forms that are used."}, "results": [{"model": "with 12 outer waters", "equation": "[Fe(OH)(H₂O)₅]²⁺ + e⁻ ⇌ [Fe(OH)(H₂O)₅]⁺", "known_error": "Against 76 potentials that were measured, or follow from measured constants, ωB97M-V's values with 12 outer waters were 0.20 V off on average (34% of their mean size), with a mean error of +0.12. The other methods' average misses were: PBE0-D3(BJ) 0.19, r²SCAN-D4 0.31, CCSD(T) 0.08 (on 12). Between like-charged cases that differ only in the ion or the ligand, the 104 changes were off by 35% of their measured mean size, and 96% of the 83 of 0.2 V or more had the right sign. Within one oxidation state, the 46 changes were off by 14% of their measured mean size, and 100% of the 35 of 0.2 V or more had the right sign. The check of ωB97M-V, whose marks were 0.3 V, 50% and 85%, was passed. For the 13 with this case's charges, the mean error was +0.08, with a standard deviation of 0.17. For the 5 with this ion, the mean error was +0.23, with a standard deviation of 0.18. For the 47 with only water's ligands, the mean error was +0.14, with a standard deviation of 0.27.", "scatter": "Independent searches of one solute's outer waters scatter by about 6 kJ/mol, which here is a standard deviation of about 0.05 in the value.", "standard potential against the hydrogen electrode, in V": {"ωB97M-V": 0.71, "PBE0-D3(BJ)": 0.61, "r²SCAN-D4": 0.09}, "agreement": "The 3 methods agree in sign, and span 0.62, or 87% of ωB97M-V's value. They share the structures and the model of the water, whose errors aren't in that spread."}, {"model": "with no outer waters", "equation": "[Fe(OH)(H₂O)₅]²⁺ + e⁻ ⇌ [Fe(OH)(H₂O)₅]⁺", "known_error": "Against 76 potentials that were measured, or follow from measured constants, ωB97M-V's values with no outer waters were 0.47 V off on average (83% of their mean size), with a mean error of +0.43. The other methods' average misses were: PBE0-D3(BJ) 0.36, r²SCAN-D4 0.27, LC-ωPBE-D3(BJ) 0.44, CCSD(T) 0.29 (on 12). Between like-charged cases that differ only in the ion or the ligand, the 104 changes were off by 29% of their measured mean size, and 99% of the 83 of 0.2 V or more had the right sign. Within one oxidation state, the 46 changes were off by 18% of their measured mean size, and 100% of the 35 of 0.2 V or more had the right sign. The check of ωB97M-V, whose marks were 0.3 V, 50% and 85%, was missed. For the 13 with this case's charges, the mean error was +0.54, with a standard deviation of 0.17. For the 5 with this ion, the mean error was +0.36, with a standard deviation of 0.45. For the 47 with only water's ligands, the mean error was +0.43, with a standard deviation of 0.37.", "standard potential against the hydrogen electrode, in V": {"ωB97M-V": 1.06, "PBE0-D3(BJ)": 0.75, "r²SCAN-D4": 0.27, "LC-ωPBE-D3(BJ)": 1.01}, "agreement": "The 4 methods agree in sign, and span 0.79, or 75% of ωB97M-V's value. They share the structures and the model of the water, whose errors aren't in that spread.", "in_another_continuum": {"ωB97M-V in C-PCM": 1.29}}], "free_energy's_parts_kJ_per_mol, with H₂ as the reductant": {"ωB97M-V energy in a vacuum": 477.9, "ωB97M-V SMD solvation": 565.0, "the protons' cited hydration": -1112.5, "B3LYP-D4 nuclear motion, with spin and symmetry": -32.8, "total with no outer waters": -102.3, "ωB97M-V change to the model with outer waters": 33.7, "total with 12 outer waters": -68.7}, "species": [{"species": "[Fe(OH)(H₂O)₅]²⁺", "spin": "sextet", "spins_tried": ["sextet"], "ωB97M-V_⟨S²⟩": 8.757, "coordination_number": 6, "shape": "octahedral", "opposite_each_other": ["H₂O and H₂O", "H₂O and H₂O", "H₂O and OH"], "bonds_to_the_centre": [{"donor": "OH", "B3LYP-D4_lengths_Å": [1.824], "ωB97M-V_bond_orders": [0.73]}, {"donor": "H₂O", "B3LYP-D4_lengths_Å": [2.088, 2.093, 2.094, 2.105, 2.149], "ωB97M-V_bond_orders": [0.22, 0.22, 0.22, 0.21, 0.16]}], "ωB97M-V_charges_e": {"Fe": 1.92, "H₂O, on average": 0.12, "OH": -0.53}, "ωB97M-V_spin_on_the_centre": 4.31, "most_positive_proton": {"on": "O", "ωB97M-V_charge_e": 0.449, "B3LYP-D4_bond_length_Å": 0.973}, "ωB97M-V_levels_eV": {"highest filled": -11.289, "lowest empty": -1.52}, "ωB97M-V_dipole_D": 4.83, "ωB97M-V_SMD_solvation_energy_kJ_per_mol": -934.3, "B3LYP-D4_zero_point_energy_kJ_per_mol": 355.4, "symmetry_number": 4, "searched": {"relaxations by the learned potential": 264, "constitutions ranked by DFT": 9, "forms that DFT began to relax": 6}, "B3LYP-D4_harmonic_wavenumbers_cm⁻¹": "40 74 92 100 105 113 131 141 158 163 165 169 184 189 196 279 286 339 356 368 400 415 424 439 444 507 601 628 632 635 639 660 1567 1569 1575 1584 1585 3725 3729 3731 3733 3739 3776 3799 3806 3809 3809 3813", "B3LYP-D4_atoms_Å": "Fe 0.000 0.000 0.000; O -1.572 0.637 -1.227; O -1.270 -1.098 1.241; O -0.575 1.636 1.270; O 1.603 -0.167 1.336; O 0.432 -1.444 -1.027; O 1.180 1.446 -0.974; H -2.251 1.215 -0.838; H -2.044 -0.053 -1.725; H -1.185 -2.066 1.184; H -1.267 -0.879 2.189; H -0.288 2.516 0.973; H -1.519 1.722 1.487; H 1.465 0.188 2.231; H 1.992 -1.051 1.445; H 0.917 -1.353 -1.864; H 0.934 1.640 -1.894; H 2.137 1.272 -0.977", "its_clusters_with_outer_waters": [{"hydrogen_bonds_given_to_the_outer_waters": 10, "hydrogen_bonds_taken_from_them": 4, "ωB97M-V_charge_on_them_e": 0.62, "B3LYP-D4_bonds_to_the_centre_Å": {"OH": [1.906], "H₂O": [2.053, 2.065, 2.075, 2.11, 2.111]}, "ωB97M-V_chemical_potential_less_that_with_no_outer_waters_kJ_per_mol": -46.7}, {"hydrogen_bonds_given_to_the_outer_waters": 11, "hydrogen_bonds_taken_from_them": 4, "ωB97M-V_charge_on_them_e": 0.63, "B3LYP-D4_bonds_to_the_centre_Å": {"OH": [1.894], "H₂O": [2.066, 2.073, 2.091, 2.106, 2.116]}, "ωB97M-V_chemical_potential_less_that_with_no_outer_waters_kJ_per_mol": -48.1}, {"hydrogen_bonds_given_to_the_outer_waters": 11, "hydrogen_bonds_taken_from_them": 3, "ωB97M-V_charge_on_them_e": 0.67, "B3LYP-D4_bonds_to_the_centre_Å": {"OH": [1.89], "H₂O": [2.053, 2.07, 2.084, 2.107, 2.114]}, "ωB97M-V_chemical_potential_less_that_with_no_outer_waters_kJ_per_mol": -51.6}], "the_first_cluster's_B3LYP-D4_atoms_Å": "Fe 0.000 0.000 0.000; O -1.311 -0.015 -1.580; O -1.498 -0.806 1.187; O -0.763 1.906 0.491; O 1.263 0.190 1.679; O 0.698 -1.734 -0.376; O 1.412 0.973 -1.151; H -2.140 0.535 -1.447; H -1.630 -0.930 -1.829; H -1.576 -1.786 1.143; H -1.690 -0.486 2.111; H -0.184 2.519 1.017; H -1.670 1.923 0.921; H 0.901 0.629 2.496; H 1.629 -0.698 1.942; H 1.175 -1.826 -1.216; H 1.084 1.527 -1.923; H 2.041 1.527 -0.628; O 0.834 3.547 1.912; H 1.708 3.312 1.524; H 0.738 4.508 1.832; O 2.142 -2.335 1.848; H 1.642 -2.923 2.434; H 1.653 -2.348 0.988; O -2.198 -2.468 -2.168; H -3.160 -2.470 -2.286; H -2.036 -2.948 -1.323; O -2.079 0.344 3.512; H -1.251 0.826 3.756; H -2.373 -0.131 4.303; O 0.317 1.611 3.761; H 0.855 1.640 4.567; H 0.472 2.463 3.290; O -3.502 1.476 -1.226; H -3.547 1.556 -0.248; H -3.073 2.311 -1.506; O -3.932 4.466 2.279; H -3.230 4.949 2.744; H -4.124 5.011 1.500; O -3.193 1.926 1.539; H -3.456 2.829 1.838; H -3.022 1.396 2.347; O -1.309 -3.373 0.286; H -1.129 -4.245 0.667; H -0.433 -2.986 0.025; O -1.535 3.452 -1.709; H -1.195 3.009 -0.898; H -1.559 4.399 -1.500; O 0.501 2.390 -3.189; H -0.236 2.897 -2.768; H 1.127 3.058 -3.507; O 2.919 2.216 0.749; H 3.886 2.264 0.803; H 2.649 1.421 1.255"}, {"species": "[Fe(OH)(H₂O)₅]⁺", "spin": "quintet", "spins_tried": ["quintet"], "ωB97M-V_⟨S²⟩": 6.006, "coordination_number": 6, "shape": "octahedral", "opposite_each_other": ["H₂O and H₂O", "H₂O and H₂O", "H₂O and OH"], "bonds_to_the_centre": [{"donor": "OH", "B3LYP-D4_lengths_Å": [1.942], "ωB97M-V_bond_orders": [0.38]}, {"donor": "H₂O", "B3LYP-D4_lengths_Å": [2.2, 2.213, 2.223, 2.234, 2.263], "ωB97M-V_bond_orders": [0.14, 0.13, 0.13, 0.13, 0.12]}], "ωB97M-V_charges_e": {"Fe": 1.4, "H₂O, on average": 0.07, "OH": -0.77}, "ωB97M-V_spin_on_the_centre": 3.77, "most_positive_proton": {"on": "O", "ωB97M-V_charge_e": 0.43, "B3LYP-D4_bond_length_Å": 0.971}, "ωB97M-V_levels_eV": {"highest filled": -8.323, "lowest empty": 0.416}, "ωB97M-V_dipole_D": 8.27, "ωB97M-V_SMD_solvation_energy_kJ_per_mol": -369.3, "B3LYP-D4_zero_point_energy_kJ_per_mol": 345.4, "symmetry_number": 4, "searched": {"relaxations by the learned potential": 264, "constitutions ranked by DFT": 9, "forms that DFT began to relax": 6}, "other_forms": [{"form": "[Fe(OH)(H₂O)₄]⁺", "spin": "quintet", "shape": "trigonal bipyramidal", "donors": {"H₂O": 4, "OH": 1}, "free_energy_above_it_with_no_outer_waters_kJ_per_mol": {"ωB97M-V": 3.5, "PBE0-D3(BJ)": -0.5, "r²SCAN-D4": 2.6, "LC-ωPBE-D3(BJ)": -2.3}}], "B3LYP-D4_harmonic_wavenumbers_cm⁻¹": "60i 49i 43 75 81 85 93 112 124 130 135 138 139 142 149 203 217 259 273 299 334 340 354 360 377 465 476 477 495 500 515 576 1573 1577 1579 1580 1582 3755 3758 3759 3759 3760 3820 3831 3833 3834 3835 3835", "B3LYP-D4_atoms_Å": "Fe 0.000 0.000 0.000; O 2.124 0.349 0.457; O 0.563 -2.123 -0.544; O -0.508 -0.421 1.826; O 0.586 0.340 -2.107; O -2.002 -0.231 -0.937; O -0.311 2.211 0.067; H 1.379 0.887 -2.222; H 2.473 1.242 0.306; H -1.235 2.492 -0.033; H 0.380 -2.733 0.189; H -1.447 -0.614 1.952; H -0.098 0.764 -2.650; H -2.694 0.357 -0.595; H 2.761 -0.250 0.037; H 0.074 -2.490 -1.299; H -2.382 -1.123 -0.891; H -0.015 2.623 0.895", "its_clusters_with_outer_waters": [{"hydrogen_bonds_given_to_the_outer_waters": 11, "hydrogen_bonds_taken_from_them": 4, "ωB97M-V_charge_on_them_e": 0.29, "B3LYP-D4_bonds_to_the_centre_Å": {"OH": [2.019], "H₂O": [2.162, 2.177, 2.205, 2.27, 2.277]}, "ωB97M-V_chemical_potential_less_that_with_no_outer_waters_kJ_per_mol": -26.5}, {"hydrogen_bonds_given_to_the_outer_waters": 11, "hydrogen_bonds_taken_from_them": 5, "ωB97M-V_charge_on_them_e": 0.21, "B3LYP-D4_bonds_to_the_centre_Å": {"OH": [2.013], "H₂O": [2.175, 2.178, 2.185, 2.237, 2.323]}, "ωB97M-V_chemical_potential_less_that_with_no_outer_waters_kJ_per_mol": -16.6}, {"hydrogen_bonds_given_to_the_outer_waters": 10, "hydrogen_bonds_taken_from_them": 5, "ωB97M-V_charge_on_them_e": 0.26, "B3LYP-D4_bonds_to_the_centre_Å": {"OH": [2.035], "H₂O": [2.157, 2.177, 2.19, 2.27, 2.271]}, "ωB97M-V_chemical_potential_less_that_with_no_outer_waters_kJ_per_mol": -23.5}], "the_first_cluster's_B3LYP-D4_atoms_Å": "Fe 0.000 0.000 0.000; O 1.963 0.844 0.327; O 1.010 -1.968 -0.539; O -0.222 -0.590 1.918; O 0.218 0.559 -2.093; O -2.023 -0.849 -0.586; O -1.001 1.944 0.285; H 1.063 0.275 -2.520; H 2.112 1.810 0.186; H -1.944 1.798 0.511; H 0.747 -2.636 0.130; H -1.145 -0.527 2.218; H -0.483 0.151 -2.646; H -2.695 -0.202 -0.270; H 2.705 0.352 -0.088; H 0.772 -2.318 -1.435; H -2.225 -1.681 -0.092; H -0.615 2.482 1.017; O 2.177 3.564 0.231; H 1.728 3.954 -0.535; H 1.523 3.623 0.968; O 0.585 -2.608 -3.168; H -0.268 -2.150 -3.330; H 1.264 -1.941 -3.403; O 3.556 -1.028 -0.891; H 2.768 -1.577 -0.671; H 4.357 -1.532 -0.619; O -3.179 -0.855 2.669; H -3.721 -1.046 3.448; H -3.100 -1.704 2.175; O 5.877 -2.348 -0.185; H 5.949 -3.236 -0.570; H 5.965 -2.492 0.771; O 0.348 3.291 2.257; H -0.035 3.958 2.844; H 0.610 2.518 2.832; O -3.558 1.005 0.747; H -4.466 1.304 0.594; H -3.581 0.402 1.532; O 1.042 1.040 3.540; H 0.657 0.919 4.421; H 0.558 0.380 2.941; O 0.032 -3.160 1.731; H -0.011 -2.161 1.933; H 0.459 -3.588 2.488; O 2.454 -0.481 -3.287; H 3.045 -0.660 -2.512; H 2.991 -0.017 -3.947; O -2.561 -2.990 1.034; H -1.656 -3.266 1.328; H -3.039 -3.798 0.795; O -1.735 -1.053 -3.251; H -2.051 -1.050 -2.312; H -2.508 -0.884 -3.810"}], "run_times": ["a search by a learned potential (OrbMol-v2, with a cheap continuum), with single points by B3LYP-D4 in C-PCM water in PySCF, 3 runs (3 to 21 atoms): 18 to 206 s each on 8 vCPUs (AMD EPYC, Intel Xeon).", "relaxation of the likeliest forms by B3LYP-D4 in C-PCM water, in PySCF, 2 runs (18 to 21 atoms): 575 to 847 s each on 8 vCPUs (AMD EPYC).", "a search by a learned potential (OrbMol-v2, with a cheap continuum), with single points and forces by B3LYP-D4 in C-PCM water in PySCF, 2 runs (21 atoms): 238 to 321 s each on 8 vCPUs (AMD EPYC).", "relaxation of the likeliest forms by B3LYP-D4 in C-PCM water, in PySCF (3 atoms): 17 s on 4 vCPUs (AMD EPYC).", "vibrations by B3LYP-D4 in C-PCM water, in PySCF, 2 runs (2 to 3 atoms): 5 to 7 s each on 4 vCPUs (AMD EPYC).", "def2-TZVPD single points in PySCF, in four functionals in SMD water, and in ωB97M-V also in C-PCM and a vacuum, 10 runs (2 to 18 atoms): 5 to 662 s each on 4 vCPUs (AMD EPYC).", "vibrations by B3LYP-D4 in C-PCM water, in PySCF, 3 runs (15 to 18 atoms): 193 to 411 s each on 16 vCPUs (AMD EPYC, Intel Xeon).", "a search of outer waters by a learned potential (OrbMol-v2, with a cheap continuum), 6 runs (54 atoms): 554 to 1,393 s each on 32 vCPUs (AMD EPYC, Intel Xeon).", "relaxation with outer waters by B3LYP-D4 in C-PCM water, in PySCF, 6 runs (54 atoms): 812 to 1,507 s each on 16 vCPUs (AMD EPYC, Intel Xeon).", "vibrations with outer waters by B3LYP-D4 in C-PCM water, in PySCF, 18 runs (54 atoms): 1,365 to 2,946 s each on 32 vCPUs (AMD EPYC, Intel Xeon).", "def2-TZVPD single points in PySCF, in three functionals in SMD water, 6 runs (54 atoms): 1,139 to 1,705 s each on 16 vCPUs (AMD EPYC, Intel Xeon).", "relaxation by B3LYP-D4 in C-PCM water, in PySCF (2 atoms): 17 s on 4 vCPUs (AMD EPYC)."]}